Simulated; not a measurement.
{"formula": "HfCoNi2", "space_group": "P4/mmm", "property": "relaxed structure and formation energy", "method": {"name": "r²SCAN", "program": "dft", "known_error": "On magnetic metals in our tests, it missed measured formation enthalpies by 0.08 eV per atom and volumes by 2% on average. Its competing phases and elements may have used any of our builds. Put on one zero, their energies agreed within 0.13 meV per atom in nine of ten, but about one magnetic run in fifty ended in another state."}, "notes": ["A learned potential took the relaxation's first steps, and DFT finished it. No distortion of lower symmetry was looked for, except any that an order of spins or orbitals brings, so the crystal may be unstable against one.", "The values with spin–orbit coupling rest on a further run, with no atom moved and the spins started along c. All the others leave it out.", "The hull is built from a list of measured and predicted phases of these elements, in the same method. Most of those were relaxed by a learned potential and then loosely by DFT, which in a few left the potential's cell as it was.", "In our tests the cohesive energies of 22 transition metals missed by 0.4 eV per atom on average, and a compound carries its elements' errors in proportion.", "The states at the Fermi level are averaged over about 0.1 eV.", "The formation energy is relative to hcp Hf, ferromagnetic fcc Co (lower in r²SCAN than its usual form) and ferromagnetic fcc Ni.", "Our list of phases has no other structure of this formula, so none was compared.", "r²SCAN puts the magnetic metals Cr, Fe and Co too low in energy beside many of their compounds, so one that has been made can seem unstable, most of all where that element is among its competing phases. In our tests, the formation energies of CoSb, Co₂P, Zr₂Co, HfCo₂, FeGe, FeSi and Cr₃Si lay about 0.1 to 0.2 eV per atom above measured ones, but those of Pt's alloys with Cr or Fe (CrPt₃, FePt, FePt₃ and Fe₃Pt) lay about as far below.", "r²SCAN can give a metal moments that are too large, or that the real one lacks, and can choose the wrong order."], "structure": {"cell": {"a": 3.655, "c": 3.766}, "sites": [["Hf", "1a", 0, 0, 0], ["Co", "1c", 0.5, 0.5, 0], ["Ni", "2e", 0, 0.5, 0.5]], "relaxed_in": "r²SCAN", "before_relaxation": {"source": "a calculated one from the Alexandria database", "space_group": "P4/mmm", "cell": {"a": 3.682, "c": 3.797}, "sites": [["Hf", "1a", 0, 0, 0], ["Co", "1c", 0.5, 0.5, 0], ["Ni", "2e", 0, 0.5, 0.5]]}}, "values": {"formation_energy_eV_per_atom": -0.329, "energy_above_hull_meV_per_atom": 85, "cohesive_energy_eV_per_atom": 5.43, "band_gap_eV": 0.0, "states_at_fermi_level_per_eV_per_atom": 0.52, "unenhanced_sommerfeld_coefficient_mJ_per_K2_per_mol_of_atoms": 1.24, "density_g_per_cm3": 11.71, "volume_Å3_per_atom": 12.58, "magnetic_order": "ferromagnetic", "kind_of_order_is_decided_in_this_method": true, "net_moment_μB_per_formula_unit": 0.8, "formation_energy_with_spin_orbit_eV_per_atom": -0.337, "band_gap_with_spin_orbit_eV": 0.0, "states_at_fermi_level_with_spin_orbit_per_eV_per_atom": 0.52, "dimensions_of_bonding": 3, "is_polar": false, "nearest_neighbours_Å": {"Hf–Co": 2.58, "Ni–Ni": 2.58}, "neighbours": {"Hf": "4 Co at 2.58 Å and 8 Ni at 2.62 Å [cuboctahedron]", "Co": "4 Hf at 2.58 Å and 8 Ni at 2.62 Å [cuboctahedron]", "Ni": "4 Ni at 2.58 Å, 4 Hf at 2.62 Å and 4 Co at 2.62 Å [cuboctahedron]"}, "shortest_distances_of_other_pairs_Å": {"Hf–Hf": 3.66, "Co–Co": 3.66}, "lowest_mixture_of_other_formulas": [{"formula": "HfNi3", "space_group": "P6_3/mmc", "share_of_atoms": 0.667, "formation_energy_eV_per_atom": -0.501}, {"formula": "Hf6Co23", "space_group": "Fm-3m", "share_of_atoms": 0.284, "formation_energy_eV_per_atom": -0.211, "structure_is_from": "the Materials Project"}, {"formula": "HfCo", "space_group": "Pm-3m", "share_of_atoms": 0.049, "formation_energy_eV_per_atom": -0.412, "structure_is_from": "the Materials Project"}], "energy_above_that_mixture_meV_per_atom": 85}, "run_times": {"relaxation_and_ground_state": ["The learned potential PET-OMat, first guess at the structure, which DFT may not use (4 atoms): 10 s on 4 vCPUs (AMD EPYC).", "r²SCAN single point, 10 runs: from 6 s (4 atoms, 192 k-points, spin-polarised) to 33 s (8 atoms, 432 k-points, spin-polarised, light settings) on 4 vCPUs (AMD EPYC), summing to 3.0 min.", "r²SCAN single point, 2 runs (16 atoms, spin-polarised): 15 s (256 k-points, light settings) and 46 s (972 k-points) on 16 vCPUs (AMD EPYC).", "r²SCAN relaxation (4 atoms, 686 k-points, spin-polarised, 4 steps): 15 s on 4 vCPUs (AMD EPYC).", "r²SCAN relaxation, 3 runs (spin-polarised): from 12 s (8 atoms, 384 k-points, 5 steps) to 26 s (16 atoms, 196 k-points, 6 steps) on 16 vCPUs (AMD EPYC), summing to 56 s.", "r²SCAN relaxation (8 atoms, 392 k-points, spin-polarised, 6 steps): 61 s on 16 vCPUs (AMD EPYC).", "r²SCAN single point with band energies (4 atoms, 3,888 k-points, bands at 370 k-points, spin-polarised): 11 s on 16 vCPUs (AMD EPYC).", "r²SCAN single point with density of states (4 atoms, 2,662 k-points, spin-polarised): 26 s on 4 vCPUs (AMD EPYC).", "r²SCAN+SOC single point with density of states (4 atoms, 2,662 k-points): 25 s on 16 vCPUs (AMD EPYC).", "Together these used 73 vCPU-minutes."]}}